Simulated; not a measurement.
{"formula": "Ta3AlC2", "space_group": "P6_3/mmc", "property": "shifts of the vibrations at Γ with pressure", "method": {"name": "harmonic modes at Γ, from force constants by perturbation theory in r²SCAN, in cells with 2% less and more volume, with the shape and atoms relaxed", "program": "The DFT code, with our own scripts for the modes and their slopes", "known_error": "In our only test on a metal, Sb, the slope was nearly twice the measured one, while in 14 insulators without moments, half of 62 measured slopes, all under 10 cm⁻¹ per GPa, were met within 0.4."}, "notes": ["A Grüneisen parameter is −d ln ν/d ln V, and a slope is that times the frequency over the bulk modulus, both at zero pressure and 0 K.", "In our tests, two codes' Grüneisen parameters differed by up to 0.15 for lines above 170 cm⁻¹, and mostly by up to 0.4 for those from 90 to 150, and none under 90 was compared. For a line near 90 cm⁻¹ that pressure softens fast, they were −5.9 and −4.4.", "The k-points can move a metal's low modes far: in our tests a denser mesh raised one by half in one metal, and made a large imaginary one real in another.", "The values leave out spin–orbit coupling."], "caution": "Some of these results are doubtful; see the notes after them.", "structure": {"cell": {"a": 3.088, "c": 19.188}, "sites": [["Ta", "2a", 0, 0, 0], ["Ta", "4f", "1/3", "2/3", 0.1342], ["Al", "2b", 0, 0, 0.25], ["C", "4f", "1/3", "2/3", 0.5682]], "relaxed_in": "r²SCAN", "starting_structure": "a measured one from the Crystallography Open Database"}, "values": {"highest_mode_slope_cm-1_per_GPa": 3.6, "highest_mode_gruneisen_parameter": 1.23, "least_gruneisen_parameter_of_modes_from_50_cm-1": 1.0, "modes": [{"frequency_cm-1": 50, "symmetry": "E2u", "allowed_in": "neither Raman nor infrared", "gruneisen_parameter": 1.9, "slope_cm-1_per_GPa": 0.4, "kinetic_energy_and_motion": "Ta 96%"}, {"frequency_cm-1": 76, "symmetry": "B2u", "allowed_in": "neither Raman nor infrared", "gruneisen_parameter": 2.1, "slope_cm-1_per_GPa": 0.7, "kinetic_energy_and_motion": "Ta 96%"}, {"frequency_cm-1": 87, "symmetry": "E2g", "allowed_in": "Raman", "gruneisen_parameter": 1.3, "slope_cm-1_per_GPa": 0.5, "kinetic_energy_and_motion": "Ta 89%"}, {"frequency_cm-1": 110, "symmetry": "E1g", "allowed_in": "Raman", "gruneisen_parameter": 1.6, "slope_cm-1_per_GPa": 0.8, "kinetic_energy_and_motion": "Ta 99%"}, {"frequency_cm-1": 117, "symmetry": "E1u", "allowed_in": "infrared", "gruneisen_parameter": 1.8, "slope_cm-1_per_GPa": 0.9, "kinetic_energy_and_motion": "Ta 97%"}, {"frequency_cm-1": 124, "symmetry": "E2u", "allowed_in": "neither Raman nor infrared", "gruneisen_parameter": 1.9, "slope_cm-1_per_GPa": 1.0, "kinetic_energy_and_motion": "Ta 100%"}, {"frequency_cm-1": 132, "symmetry": "B1g", "allowed_in": "neither Raman nor infrared", "gruneisen_parameter": 1.0, "slope_cm-1_per_GPa": 0.6, "kinetic_energy_and_motion": "Ta 91%"}, {"frequency_cm-1": 164, "symmetry": "A1g", "allowed_in": "Raman", "gruneisen_parameter": 1.5, "slope_cm-1_per_GPa": 1.0, "kinetic_energy_and_motion": "Ta 99%"}, {"frequency_cm-1": 184, "symmetry": "A2u", "allowed_in": "infrared", "gruneisen_parameter": 1.27, "slope_cm-1_per_GPa": 1.0, "kinetic_energy_and_motion": "Ta 98%"}, {"frequency_cm-1": 188, "symmetry": "E1u", "allowed_in": "infrared", "gruneisen_parameter": 2.4, "slope_cm-1_per_GPa": 1.9, "kinetic_energy_and_motion": "Al 92%"}, {"frequency_cm-1": 190, "symmetry": "E2g", "allowed_in": "Raman", "gruneisen_parameter": 2.37, "slope_cm-1_per_GPa": 1.9, "kinetic_energy_and_motion": "Al 91%"}, {"frequency_cm-1": 202, "symmetry": "B2u", "allowed_in": "neither Raman nor infrared", "gruneisen_parameter": 1.37, "slope_cm-1_per_GPa": 1.2, "kinetic_energy_and_motion": "Ta 100%"}, {"frequency_cm-1": 345, "symmetry": "A2u", "allowed_in": "infrared", "gruneisen_parameter": 2.7, "slope_cm-1_per_GPa": 3.9, "kinetic_energy_and_motion": "Al 94%"}, {"frequency_cm-1": 355, "symmetry": "B1g", "allowed_in": "neither Raman nor infrared", "gruneisen_parameter": 2.69, "slope_cm-1_per_GPa": 4.0, "kinetic_energy_and_motion": "Al 92%"}, {"frequency_cm-1": 593, "symmetry": "E1u", "allowed_in": "infrared", "gruneisen_parameter": 1.3, "slope_cm-1_per_GPa": 3.2, "kinetic_energy_and_motion": "C 96%; stretches Ta–C"}, {"frequency_cm-1": 593, "symmetry": "E2u", "allowed_in": "neither Raman nor infrared", "gruneisen_parameter": 1.3, "slope_cm-1_per_GPa": 3.2, "kinetic_energy_and_motion": "C 96%; stretches Ta–C"}, {"frequency_cm-1": 639, "symmetry": "A2u", "allowed_in": "infrared", "gruneisen_parameter": 1.41, "slope_cm-1_per_GPa": 3.8, "kinetic_energy_and_motion": "C 95%; stretches Ta–C"}, {"frequency_cm-1": 642, "symmetry": "B2u", "allowed_in": "neither Raman nor infrared", "gruneisen_parameter": 1.41, "slope_cm-1_per_GPa": 3.8, "kinetic_energy_and_motion": "C 95%; stretches Ta–C"}, {"frequency_cm-1": 649, "symmetry": "E1g", "allowed_in": "Raman", "gruneisen_parameter": 1.17, "slope_cm-1_per_GPa": 3.2, "kinetic_energy_and_motion": "C 99%; stretches Ta–C"}, {"frequency_cm-1": 649, "symmetry": "E2g", "allowed_in": "Raman", "gruneisen_parameter": 1.19, "slope_cm-1_per_GPa": 3.3, "kinetic_energy_and_motion": "C 99%; stretches Ta–C"}, {"frequency_cm-1": 697, "symmetry": "A1g", "allowed_in": "Raman", "gruneisen_parameter": 1.25, "slope_cm-1_per_GPa": 3.7, "kinetic_energy_and_motion": "C 99%; stretches Ta–C"}, {"frequency_cm-1": 699, "symmetry": "B1g", "allowed_in": "neither Raman nor infrared", "gruneisen_parameter": 1.23, "slope_cm-1_per_GPa": 3.6, "kinetic_energy_and_motion": "C 99%; stretches Ta–C"}], "bulk_modulus_GPa": 238, "percent_change_of_axes_for_1_percent_of_volume": {"a": 0.31, "c": 0.38}}, "ground_state": {"method": "r²SCAN", "program": "dft", "energy_above_hull_meV_per_atom": 0, "magnetic_order": "none"}, "notes_on_the_results": {"notes": ["If it's really a metal, free electrons largely hide the infrared lines.", "A separate calculation of its harmonic spectrum, by frozen waves, found no imaginary mode at its own wavevectors."]}, "run_times": {"this_property": ["r²SCAN relaxation in a fixed cell, 5 runs (12 atoms, 768 k-points): from 6 s (1 step) to 36 s (5 steps) on 16 vCPUs, summing to 83 s.", "r²SCAN DFPT Γ-point phonons with their ground state, 3 runs (12 atoms, 768 k-points): 4.1 to 6.5 min each on 16 vCPUs, summing to 15 min.", "Together these used 4.3 vCPU-hours."]}}